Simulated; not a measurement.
{"formula": "CaV5O7", "space_group": "P2_1/m", "property": "spontaneous polarisation and its reversal", "method": {"name": "the symmetry of the structure as r²SCAN+U (U = 1 eV on V) relaxed it, within 0.03 Å", "program": "dft", "known_error": "A shallow polar well can be lost in this method, as that of SbSI, a real ferroelectric, was in our tests."}, "notes": ["The remaining notes are on the crystal's structure and ground state.", "In our tests on oxides, the gap in r²SCAN with a U missed measured ones by 0.5 eV on average, and was about as often too wide as too narrow.", "r²SCAN+U can choose the wrong magnetic order, or give one to a crystal that really has none.", "With a U, an order of the d orbitals can distort a crystal far more than it really does."], "values": {"spontaneous_polarisation_μC_per_cm2": 0}, "structure": {"cell": {"a": 3.032, "b": 17.737, "c": 5.237, "beta": 106.18}, "sites": [["Ca", "2e", 0.1971, 0.25, 0.4231], ["V", "2a", 0, 0, 0], ["V", "4f", 0.2753, 0.574, 0.5434], ["V", "4f", 0.4494, 0.1504, 0.922], ["O", "2e", 0.5359, 0.25, 0.078], ["O", "4f", 0.0897, 0.1095, 0.1769], ["O", "4f", 0.1888, 0.6724, 0.3358], ["O", "4f", 0.3654, 0.0384, 0.7354]], "relaxed_in": "r²SCAN+U (U = 1 eV on V)", "starting_structure": "a calculated one from the Materials Project"}, "ground_state": {"method": "r²SCAN+U", "program": "dft", "energy_above_hull_meV_per_atom": 17, "magnetic_order": "antiferromagnetic"}, "notes_on_the_results": {"notes": ["The polar starting structure relaxes into one that isn't polar, and so has nothing to reverse.", "The remaining notes are on the crystal's structure and ground state.", "The crystal's relaxation began in space group Cmc2_1 with 26 atoms in the primitive cell, and didn't keep that symmetry."]}}